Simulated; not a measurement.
{"material": "amorphous SiO₂/largely crystalline HfO₂ with an oxide layer of 50% Mo and 50% P", "family": "dipole layers between amorphous silica and largely crystalline hafnia", "design": {"dopant": "Mo", "codopant": "P", "share": 50}, "added_cations_1e14_per_cm2": {"Mo": 3.63, "P": 3.63}, "method": "Learned potentials made this structure. NEP89 quenched the two films, and PET-MAD relaxed them, and then, with every mass set to 25 u, melted the middle of the stack at 5000 K, held it at 3200 K for 4.5 ps, cooled it to 1400 K in 9 ps and then to 100 K, and relaxed it. r²SCAN at 500 eV (PAW, Γ point, dipole correction) then relaxed it for up to 12 steps, towards 0.12 eV/Å. Atoms tagged 0 stayed where the potentials put them, and those tagged 2 moved as one body. The undoped stacks' and crystalline oxides' values were calculated beforehand in the DFT code, with the same PAW files. A threshold shift is the vacuum step of a blank, which is the same stack with a layer of HfO₂, less this stack's. In trials with P alone, no chain of bonds joined the silica to the hafnia in 3 of 16 cells. The shift of such a cell is that of two separate faces with the oxide between them, and not of a bonded gate stack.", "check_against_measurements": "This method missed its check: for six elements, differences between mean shifts were 0.32 V off, where 0.25 was allowed and predicting no change gives 0.44. That supports a large change's direction, and not its size. The other quantities are unchecked. No measured shift was compared for Mo. No measured shift was compared for P.", "limits": "There is no silicon channel, gate metal or fixed charge, and the layer was put at the interface by hand. The potentials have no explicit long-range electrostatics. PET-MAD's energies favour large dipoles more than r²SCAN's do, so it probably exaggerates differences between layers. The slab's free faces can set its gap. The melt's height is fixed by an assumed volume for each oxide, which the added thickness mostly repeats.", "note": "This is one small glass. Its step scatters from glass to glass by 0.6 to 1.2 V, depending on the layer, so only the mean of many is a prediction. A state's shares are as the DFT code divides it among the atoms, and another division would give other shares.", "zero_of_the_shifts": "The blank only adds HfO₂ to HfO₂, which should shift nothing, yet its vacuum step lies 0.26 ± 0.05 V from that of the stack with no layer, for an unknown cause. So the zero of these shifts is unsure by about that much, and those from the blank were mostly more negative than the measured ones.", "threshold_shift_of_all_cells_V": {"mean": -0.335, "standard_error": 0.084, "cells": 124, "mean_from_the_stack_with_no_layer": -0.061}, "r2SCAN": {"vacuum_step_hafnia_less_silica_eV": -0.678, "slab_gap_eV": 1.337, "highest_filled_state_shares": {"O": 0.94, "Si": 0.0, "Hf": 0.06, "P": 0.0, "Mo": 0.0}, "lowest_empty_state_shares": {"O": 0.37, "Si": 0.03, "Hf": 0.0, "P": 0.0, "Mo": 0.6}, "threshold_shift_V": -0.784, "largest_force_left_eV_per_angstrom": 1.772, "dopants": {"Mo": {"effective_coordination_number": 3.83, "oxygen_bond_angstrom": 1.767, "share_of_its_oxygens_on_Si": 0.24, "share_of_its_oxygens_on_Hf": 0.41}, "P": {"effective_coordination_number": 3.92, "oxygen_bond_angstrom": 1.535, "share_of_its_oxygens_on_Si": 0.31, "share_of_its_oxygens_on_Hf": 0.44}}, "Si_O_Si_bridges": 43, "oxygens_on_one_Si": 10, "O_O_bonds": 0}, "structure_from_the_learned_potentials": {"cell_angstrom": [10.5, 10.5, 31.0], "elements": "O Si O O O O O O O O O O O Si Si Si O O Si Si O O O O Si Si O Si Si O Si O Si O O O O Si O Si Si O O O Si O O O O O Si O O O O O O O Si O Si O Si O O Si Si Si Si O O O Hf O O Hf Hf O O O O O O O O O O O O Hf O O O Hf O Hf O O O O O O Hf O Hf O O Hf Hf Hf O O Hf O O O Hf Hf O O O O Hf O Hf Hf O Hf O Hf O Hf O O Hf Hf O O O Hf O O O Hf O O O O O P O P O Mo O O Mo P Mo O O O O P O O O O O O O O Mo O", "tags": "011001110001000011001101111100011001001110000010100101100001111000110011111211222221112122211112112122211122112122221122112121221122211222111212111111111111111111111111111111", "positions_angstrom": [[9.02, 7.674, 6.317], [9.842, 7.905, 11.637], [8.246, 9.211, 17.429], [6.569, 7.898, 8.927], [5.704, 0.952, 7.969], [2.713, 6.846, 11.012], [9.44, 6.77, 12.804], [2.525, 1.558, 10.207], [7.184, 9.766, 6.379], [5.627, 4.313, 5.751], [6.888, 3.154, 7.636], [0.478, 2.787, 11.425], [9.786, 10.264, 6.277], [10.114, 6.482, 6.655], [3.222, 9.884, 6.597], [6.782, 3.162, 6.008], [9.11, 0.546, 12.24], [10.025, 0.234, 14.83], [4.653, 4.762, 7.017], [9.652, 3.538, 6.292], [5.593, 6.158, 10.625], [0.354, 7.474, 10.494], [3.261, 10.345, 8.149], [5.448, 2.519, 10.045], [5.17, 6.531, 12.142], [1.858, 7.788, 9.984], [2.013, 9.412, 10.047], [9.565, 10.053, 13.495], [9.175, 4.836, 8.914], [6.327, 1.685, 5.517], [5.993, 0.391, 6.445], [4.931, 0.124, 11.247], [3.617, 1.507, 13.631], [0.166, 2.249, 6.15], [3.303, 5.57, 6.592], [8.37, 5.582, 15.145], [5.41, 5.811, 7.983], [2.508, 6.942, 7.009], [3.692, 10.372, 13.51], [5.513, 1.649, 11.408], [7.758, 8.835, 9.62], [2.224, 7.022, 8.602], [3.272, 8.268, 6.517], [9.987, 6.098, 8.247], [8.67, 9.215, 6.808], [1.891, 0.118, 5.976], [8.425, 8.006, 10.853], [4.352, 3.371, 7.853], [7.079, 1.714, 11.814], [10.084, 5.055, 5.845], [0.534, 0.724, 6.68], [9.781, 4.759, 10.395], [1.067, 7.062, 6.298], [2.29, 1.991, 12.868], [4.784, 2.241, 12.729], [8.748, 9.251, 8.429], [8.274, 3.358, 5.436], [9.363, 3.619, 7.875], [5.638, 2.512, 8.442], [2.822, 3.983, 11.031], [4.869, 9.698, 12.601], [3.948, 5.617, 12.716], [10.386, 4.226, 11.761], [4.597, 10.316, 5.877], [0.81, 0.624, 8.309], [6.348, 6.304, 9.183], [2.071, 2.57, 11.381], [2.607, 5.421, 11.786], [2.168, 0.381, 9.199], [7.698, 5.417, 9.178], [10.291, 6.147, 20.934], [1.075, 5.204, 12.36], [5.558, 10.167, 21.377], [5.245, 9.979, 17.073], [7.208, 8.823, 21.973], [2.01, 0.805, 25.131], [2.25, 9.968, 21.409], [0.335, 9.142, 21.954], [3.759, 7.204, 25.563], [3.759, 10.011, 25.504], [7.258, 10.013, 25.512], [7.26, 1.954, 25.562], [3.759, 4.762, 25.509], [7.358, 0.685, 21.546], [7.141, 3.527, 21.839], [8.151, 6.939, 18.451], [8.999, 4.808, 23.555], [1.884, 1.319, 20.501], [9.008, 7.53, 23.748], [9.008, 0.808, 25.134], [5.508, 10.056, 23.55], [3.941, 3.536, 21.978], [7.109, 6.026, 21.157], [3.778, 2.296, 20.407], [8.056, 1.32, 18.331], [2.009, 6.056, 25.136], [0.675, 2.752, 18.109], [3.67, 6.018, 21.043], [8.998, 10.057, 23.55], [3.885, 0.811, 21.807], [7.257, 4.764, 25.517], [5.508, 4.808, 23.555], [5.51, 0.807, 25.135], [9.114, 4.148, 12.852], [1.712, 5.305, 21.353], [3.792, 8.798, 21.948], [3.759, 1.952, 25.562], [0.26, 3.393, 24.036], [0.369, 2.572, 20.138], [10.229, 6.809, 18.94], [2.007, 4.804, 23.553], [0.322, 3.722, 21.866], [3.761, 8.642, 24.033], [2.01, 2.277, 23.744], [5.509, 7.529, 23.75], [2.006, 10.053, 23.548], [8.902, 0.533, 16.714], [8.68, 4.934, 21.454], [0.257, 10.012, 25.501], [0.26, 7.204, 25.562], [5.62, 1.513, 20.072], [9.584, 1.13, 20.627], [0.26, 8.641, 24.032], [2.593, 9.468, 17.393], [7.259, 3.398, 24.039], [8.94, 9.842, 21.475], [7.261, 7.206, 25.564], [3.76, 3.393, 24.035], [8.976, 3.659, 19.913], [5.433, 4.992, 21.451], [0.261, 1.953, 25.561], [9.008, 6.058, 25.139], [5.512, 2.28, 23.75], [1.715, 6.302, 19.386], [7.603, 2.038, 20.087], [5.51, 6.057, 25.14], [9.009, 2.281, 23.748], [0.258, 4.762, 25.507], [0.518, 8.094, 17.612], [3.528, 5.564, 18.941], [2.195, 3.902, 20.011], [2.009, 7.527, 23.746], [10.079, 5.305, 17.635], [7.259, 8.646, 24.036], [6.477, 8.83, 19.236], [8.853, 1.766, 9.995], [3.616, 2.027, 15.162], [7.35, 0.155, 15.446], [7.428, 10.223, 10.432], [6.993, 9.424, 14.605], [3.603, 1.946, 18.191], [7.849, 8.432, 18.678], [4.368, 7.23, 18.137], [4.08, 2.869, 16.787], [9.021, 8.705, 19.74], [8.331, 9.006, 13.852], [4.318, 9.065, 18.118], [8.221, 0.974, 11.042], [10.418, 3.711, 16.806], [6.52, 6.029, 13.011], [4.122, 9.837, 19.693], [5.749, 3.016, 16.804], [1.018, 3.931, 15.536], [1.158, 9.412, 18.072], [6.314, 8.244, 15.148], [9.123, 2.65, 16.215], [10.493, 9.044, 12.572], [4.934, 4.219, 19.633], [4.859, 8.111, 12.306], [1.412, 9.305, 19.572], [6.224, 10.076, 13.384], [3.412, 4.511, 17.156], [8.237, 5.641, 13.491], [0.297, 0.07, 17.617]]}, "structure_after_r2SCAN": {"cell_angstrom": [10.5, 10.5, 31.0], "elements": "O Si O O O O O O O O O O O Si Si Si O O Si Si O O O O Si Si O Si Si O Si O Si O O O O Si O Si Si O O O Si O O O O O Si O O O O O O O Si O Si O Si O O Si Si Si Si O O O Hf O O Hf Hf O O O O O O O O O O O O Hf O O O Hf O Hf O O O O O O Hf O Hf O O Hf Hf Hf O O Hf O O O Hf Hf O O O O Hf O Hf Hf O Hf O Hf O Hf O O Hf Hf O O O Hf O O O Hf O O O O O P O P O Mo O O Mo P Mo O O O O P O O O O O O O O Mo O", "tags": "011001110001000011001101111100011001001110000010100101100001111000110011111211222221112122211112112122211122112122221122112121221122211222111212111111111111111111111111111111", "positions_angstrom": [[9.02, 7.674, 6.317], [9.894, 7.898, 11.604], [8.962, 8.716, 17.086], [6.569, 7.898, 8.927], [5.704, 0.952, 7.969], [2.796, 6.894, 11.009], [9.542, 7.085, 13.005], [2.422, 1.605, 10.185], [7.184, 9.766, 6.379], [5.627, 4.313, 5.751], [6.888, 3.154, 7.636], [0.451, 2.975, 11.6], [9.786, 10.264, 6.277], [10.114, 6.482, 6.655], [3.222, 9.884, 6.597], [6.782, 3.162, 6.008], [9.456, 0.887, 11.857], [10.382, 0.143, 14.485], [4.653, 4.762, 7.017], [9.652, 3.538, 6.292], [5.611, 6.066, 10.615], [0.391, 7.37, 10.473], [3.261, 10.345, 8.149], [5.458, 2.426, 10.055], [5.243, 6.373, 12.155], [1.876, 7.783, 9.987], [2.02, 9.409, 10.024], [9.855, 10.302, 13.037], [9.175, 4.836, 8.914], [6.327, 1.685, 5.517], [5.993, 0.391, 6.445], [5.187, -0.051, 11.26], [3.569, 1.286, 13.49], [0.166, 2.249, 6.15], [3.303, 5.57, 6.592], [8.418, 5.544, 15.284], [5.41, 5.811, 7.983], [2.508, 6.942, 7.009], [3.596, 10.162, 13.273], [5.61, 1.535, 11.399], [7.8, 8.788, 9.625], [2.224, 7.022, 8.602], [3.272, 8.268, 6.517], [9.987, 6.098, 8.247], [8.67, 9.215, 6.808], [1.891, 0.118, 5.976], [8.468, 7.879, 10.788], [4.352, 3.371, 7.853], [7.184, 1.65, 11.816], [10.084, 5.055, 5.845], [0.534, 0.724, 6.68], [9.815, 4.773, 10.372], [1.067, 7.062, 6.298], [2.272, 1.878, 12.784], [4.801, 2.038, 12.7], [8.748, 9.251, 8.429], [8.274, 3.358, 5.436], [9.363, 3.619, 7.875], [5.638, 2.512, 8.442], [2.785, 4.02, 11.048], [4.937, 9.54, 12.6], [3.948, 5.578, 12.726], [10.346, 4.441, 11.836], [4.597, 10.316, 5.877], [0.81, 0.624, 8.309], [6.348, 6.304, 9.183], [2.002, 2.627, 11.382], [2.612, 5.475, 11.788], [2.168, 0.381, 9.199], [7.698, 5.417, 9.178], [11.016, 5.662, 20.696], [1.088, 5.386, 12.374], [6.296, 9.645, 21.091], [5.933, 9.237, 16.629], [7.966, 8.299, 21.652], [2.768, 0.279, 24.829], [2.991, 9.452, 21.105], [1.086, 8.607, 21.643], [4.517, 6.678, 25.261], [4.517, 9.485, 25.202], [8.015, 9.487, 25.209], [8.018, 1.428, 25.26], [4.517, 4.236, 25.207], [8.11, 0.166, 21.306], [7.898, 3.006, 21.544], [8.892, 6.454, 18.138], [9.757, 4.282, 23.253], [2.629, 0.816, 20.22], [9.766, 7.004, 23.445], [9.766, 0.282, 24.832], [6.266, 9.53, 23.248], [4.708, 3.014, 21.68], [7.869, 5.494, 20.842], [4.534, 1.768, 20.127], [8.752, 0.783, 18.128], [2.767, 5.53, 24.834], [1.464, 2.274, 17.775], [4.409, 5.496, 20.791], [9.756, 9.531, 23.247], [4.62, 0.282, 21.52], [8.015, 4.238, 25.215], [6.266, 4.282, 23.252], [6.268, 0.281, 24.833], [9.103, 4.591, 12.884], [2.444, 4.811, 21.102], [4.539, 8.281, 21.626], [4.517, 1.426, 25.259], [1.018, 2.867, 23.733], [1.127, 2.067, 19.819], [10.981, 6.404, 18.732], [2.765, 4.278, 23.251], [1.079, 3.21, 21.559], [4.519, 8.116, 23.73], [2.768, 1.751, 23.442], [6.267, 7.003, 23.448], [2.764, 9.527, 23.246], [9.573, 0.106, 16.503], [9.437, 4.414, 21.161], [1.015, 9.486, 25.199], [1.018, 6.678, 25.259], [6.376, 0.995, 19.833], [10.338, 0.638, 20.356], [1.018, 8.115, 23.729], [3.318, 8.952, 17.079], [8.017, 2.872, 23.736], [9.691, 9.337, 21.183], [8.019, 6.68, 25.262], [4.518, 2.867, 23.733], [9.74, 3.14, 19.619], [6.179, 4.492, 21.162], [1.019, 1.427, 25.258], [9.766, 5.532, 24.836], [6.27, 1.754, 23.447], [2.448, 5.862, 19.171], [8.348, 1.545, 19.893], [6.268, 5.531, 24.837], [9.767, 1.755, 23.445], [1.016, 4.236, 25.204], [1.243, 7.594, 17.281], [4.219, 5.012, 18.7], [2.94, 3.427, 19.719], [2.767, 7.001, 23.444], [10.803, 4.858, 17.492], [8.017, 8.12, 23.733], [7.183, 8.312, 18.875], [8.657, 1.906, 9.752], [3.618, 1.623, 15.061], [7.867, -0.218, 15.368], [7.637, 10.204, 10.448], [7.426, 9.35, 14.276], [4.355, 1.432, 17.953], [8.57, 7.935, 18.341], [5.048, 6.682, 17.868], [4.542, 2.371, 16.494], [9.733, 8.252, 19.402], [8.378, 9.521, 13.046], [5.034, 8.494, 17.814], [8.293, 1.085, 10.866], [11.058, 3.296, 16.604], [6.497, 5.821, 13.069], [4.86, 9.354, 19.354], [6.164, 2.456, 16.091], [1.47, 3.598, 15.208], [1.876, 8.917, 17.73], [7.403, 7.828, 14.51], [9.693, 2.274, 16.142], [10.666, 9.205, 12.17], [5.684, 3.727, 19.34], [5.05, 7.974, 12.332], [2.08, 8.837, 19.238], [6.064, 9.904, 13.753], [3.99, 4.04, 16.896], [8.197, 6.033, 13.733], [1.02, -0.427, 17.235]]}, "run_times": ["melt and quench of 2 cells with the learned potential PET-MAD, 64 runs (174 atoms): 2,265 to 5,448 s each on 4 vCPUs (AMD EPYC, Intel Xeon).", "r²SCAN relaxation, 127 runs (174 atoms): 117 to 1,138 s each on 16 vCPUs (AMD EPYC, Intel Xeon).", "HSE06 single point, 4 runs (174 atoms): 547 to 857 s each on 16 vCPUs (AMD EPYC)."]}